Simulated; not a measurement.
{"film": "amorphous Ta₃N₅", "guest": "Tl", "charge": "+1", "method": "Plane-wave PAW DFT in our DFT code, at Γ, in fixed periodic cells with one added atom of the guest. Many starts were proposed by a learned potential, and r²SCAN found every structure here, with a cutoff of 330 eV, coarse grids and a held total spin. Energies are single points at those structures, with a free spin and the program's search for lower electronic states, in r²SCAN, r²SCAN+rVV10 and PBEsol at 570 eV, and in HSE06 and DD-PBE0 at 510 eV. (The cutoffs are smooth, and the program's warnings quote their upper ends, 10% higher.) Another method may prefer another site, spin or path than r²SCAN's. DD-PBE0 is PBE0 with 1/ε∞ of exact exchange, here 0.11. A full shell with a wide gap was tested for a magnetic state only in r²SCAN. There is no spin–orbit coupling, and no thermal or zero-point term. A cell's highest filled and lowest empty Kohn–Sham levels are given where they lie at the guest, shifted for its images, which can put them outside the gap.", "cells": "The film is modelled by 5 periodic cells, with no surface, which were chosen from 8 for a low energy and a wide gap. They were quenched from the melt, with springs to keep hot anions from pairing: 3 by the learned potential NEP89, under 1 GPa, at a median of about 40 K/ps and 2 by the learned potential PET-MAD-S 1.6 at a median of about 300 K/ps. The learned potential PET-MAD-S 1.6 then annealed each briefly and kept whichever of 230 or more local disturbances lowered it, and r²SCAN+rVV10 relaxed it to zero stress. This record uses 2 of them.", "check_against_measurements": "This film and charge haven't been checked. In the method's main check, which it missed, singly charged ions' barriers in SiO₂ and As₂Se₃ were about a quarter too low. Six looser comparisons were from 56% too low to 31% too high, and four disputed or doubtful measurements were missed by factors of 2 to 9.", "known_errors": "Cells' barriers scatter by a median 21% of their mean. A missed chain leaves a barrier too high, and a missed site too low. Searched twice as hard from another seed, 11 barriers under 2.8 eV moved by a mean of 7% (37% at worst). Higher ones are usually too high: 11 moved by a mean of 12% (39% at worst), mostly downwards. The RPA, at r²SCAN's structures, differed from 113 full shells' barriers by a mean of 4%, and VASP's r²SCAN from 14 barriers by 1%. In cells four times as large, 9 barriers at charge +1 moved by a mean of 1.4%, and 3 other saddles weren't found again. Real films have rarer and deeper traps, and other defects, than a few small cells do.", "film_alone": {"atoms_in_a_cell": {"N": 70, "Ta": 42}, "density_g_per_cm3": 10.28, "r²SCAN_permittivity_at_Γ_as_a_median_of_three_cells": {"static": 42.15, "optical": 8.98}, "gap_at_Γ_eV": {"r²SCAN": 1.71, "r²SCAN+rVV10": 1.7, "PBEsol": 1.41, "HSE06": 2.33, "DD-PBE0": 2.14}}, "definitions": "A cell's barrier is the highest top on the lowest chain of hops found that takes the guest from its lowest site to a site at least 10 Å away, and counts from the lowest site. The search, in r²SCAN, pulled the guest from the low sites in many directions, ran elastic bands between some of them, converged the saddles that mattered, and relaxed to both sides of each. The other methods were run only at the first site and r²SCAN's one or two highest tops, so they can miss their own highest. It's that atom's own barrier, with no field and no other defect. The charge is the whole cell's, and the barrier has no correction for its images. The film's strain energy is that of its atoms as they stand, with the guest taken away, over the untouched film. Its lasting change compares the last site with the first, each emptied and relaxed. Two of the film's atoms count as bonded up to 0.33 Å over their covalent radii's sum, unless both are Si, Ge, B or P and they share two or more N, O or C neighbours. A bond is listed as broken or made only if their distance also changes by over 0.5 Å, and a metal's contacts with metals, Si or Ge aren't listed.", "this_charge's_mean_energy_over_the_stablest_at_mid-gap_eV": {"r²SCAN": 0.0, "HSE06": 0.0}, "mean_barrier_eV": {"r²SCAN": 4.81, "r²SCAN+rVV10": 4.8, "PBEsol": 4.35, "HSE06": 4.83, "DD-PBE0": 4.76}, "methods_spread_percent_of_r²SCAN's": 10, "methods_agree_on_the_cells'_order": true, "rates": {"about": "log₁₀ of the rate a second of such a move, from each method's mean barrier, with an assumed prefactor of 10¹³ a second, no field, and the film and the charge unchanged. An error of 0.2 eV is 1.5 powers of ten at 400 °C.", "100 °C": {"r²SCAN": -52.0, "r²SCAN+rVV10": -51.8, "PBEsol": -45.8, "HSE06": -52.2, "DD-PBE0": -51.3, "r²SCAN's_slowest_and_fastest_cells": [-58.4, -45.5]}, "400 °C": {"r²SCAN": -23.0, "r²SCAN+rVV10": -22.9, "PBEsol": -19.6, "HSE06": -23.2, "DD-PBE0": -22.6, "r²SCAN's_slowest_and_fastest_cells": [-26.6, -19.4]}}, "by_cell": {"cell 1": {"search": "7 paths that a learned potential proposed, 299 pulls and 17 bands met 74 sites and 44 converged saddles, in 14,201 force calls, of which the last 4,926 gained little or nothing.", "barrier_eV": {"r²SCAN": 4.33, "r²SCAN+rVV10": 4.31, "PBEsol": 3.88, "HSE06": 4.38, "DD-PBE0": 4.26}, "r²SCAN": {"lowest_site": {"film's_bonds_changed": "none", "neighbours_Å": "N 2.48, N 2.56, N 2.72", "guest's_Bader_charge_e": 0.67, "cell's_moment_μB": 0, "film's_strain_energy_eV": 0.46, "atoms_within_3.6_Å_of_the_guest_xyz": "N 1.98 0.31 -1.46; N -0.66 -1.88 1.62; N -1.91 1.39 -1.34; N 1.25 2.42 0.52; N -2.48 0.47 1.61; N -2.49 -1.36 -0.99; Ta -3.11 0.32 -0.25; N 2.22 0.27 2.53; Ta 0.19 -3.37 0.77; Ta 2.49 2.24 -1.02; Ta 2.84 -1.50 -1.42; Ta -1.59 -0.92 3.04"}, "highest_top": {"distance_from_the_lowest_site_Å": 3.8, "film's_bonds_changed_since_then": "none", "neighbours_Å": "N 2.07, N 2.54, N 2.63, Ta 2.63, N 2.65", "guest's_Bader_charge_e": 0.61, "cell's_moment_μB": 0, "highest_filled_level": {"over_the_film's_valence_edge_eV": 0.82, "share_on_the_guest": 0.17}, "film's_strain_energy_eV": 2.51, "atoms_within_3.6_Å_of_the_guest_xyz": "N -0.08 -1.61 -1.29; N 0.57 2.09 -1.32; N -0.49 -1.75 1.89; Ta 0.94 2.28 0.92; N 0.39 1.16 2.35; N -2.02 0.49 -2.12; Ta -0.31 -2.97 0.29; Ta -1.40 2.35 -1.40; Ta -0.92 -0.09 2.93; N 2.54 -0.25 -1.85; Ta -1.74 -1.52 -2.36; N -0.81 3.25 0.46; N 1.62 -2.95 -0.26; Ta 1.68 -2.07 -2.23; N 3.01 1.82 0.17"}, "hops": [{"top_eV": 4.33, "neighbours_at_the_top_Å": "N 2.07, N 2.54, N 2.63, Ta 2.63, N 2.65", "next_site_eV": 1.77, "neighbours_there_Å": "N 2.58, N 2.69, N 2.74, N 2.75, Ta 2.83, Ta 2.99, Ta 3.08, Ta 3.11, Ta 3.28", "guest_moves_Å": 5.0, "film's_largest_move_Å": 0.3}, {"top_eV": 2.76, "neighbours_at_the_top_Å": "N 2.37, Ta 2.96, Ta 3.10, Ta 3.38", "next_site_eV": 1.04, "neighbours_there_Å": "N 2.32, N 2.60, N 2.71", "guest_moves_Å": 0.8, "film's_largest_move_Å": 1.9}, {"top_eV": 3.23, "neighbours_at_the_top_Å": "N 2.23, N 2.40, Ta 2.81", "next_site_eV": 2.7, "neighbours_there_Å": "N 2.38, N 2.56, N 2.56, N 2.64, N 2.68, Ta 2.70, Ta 2.83", "guest_moves_Å": 3.0, "film's_largest_move_Å": 2.0, "lesser_sites_passed": 3}, {"top_eV": 3.02, "neighbours_at_the_top_Å": "N 2.21, N 2.50, N 2.52, Ta 2.72, Ta 3.10", "next_site_eV": 1.71, "neighbours_there_Å": "N 2.33, N 2.41, N 2.54, Ta 3.06, Ta 3.10", "guest_moves_Å": 4.0, "film's_largest_move_Å": 0.8, "lesser_sites_passed": 1}, {"top_eV": 2.43, "neighbours_at_the_top_Å": "N 2.33, N 2.55, N 2.61, N 2.72, N 2.75, Ta 2.89, Ta 3.24", "next_site_eV": 2.01, "neighbours_there_Å": "N 2.34, N 2.38, N 2.58, N 2.66, N 2.74, Ta 2.94", "guest_moves_Å": 0.1, "film's_largest_move_Å": 1.4, "lesser_sites_passed": 1}, {"top_eV": 4.13, "neighbours_at_the_top_Å": "N 2.32, N 2.41, N 2.58, Ta 2.94", "next_site_eV": 1.46, "neighbours_there_Å": "N 2.40, N 2.53, N 2.61, N 2.70", "guest_moves_Å": 5.6, "film's_largest_move_Å": 0.8, "lesser_sites_passed": 2}], "film's_bonds_changed_at_the_end": {"broken": {"Ta–N": 7}, "made": {"Ta–N": 8}}, "lasting_change_in_the_film_eV": 0.94}}, "cell 2": {"search": "15 paths that a learned potential proposed, 447 pulls and 20 bands met 107 sites and 51 converged saddles, in 22,223 force calls, of which the last 4,855 gained little or nothing. It had gone on from a lower site that was found after it first ended.", "barrier_eV": {"r²SCAN": 5.28, "r²SCAN+rVV10": 5.29, "PBEsol": 4.81, "HSE06": 5.28, "DD-PBE0": 5.27}, "r²SCAN": {"lowest_site": {"film's_bonds_changed": {"broken": {"Ta–N": 2}, "made": {"Ta–N": 3}}, "neighbours_Å": "N 2.48, N 2.64", "guest's_Bader_charge_e": 0.68, "cell's_moment_μB": 0, "film's_strain_energy_eV": 0.55, "atoms_within_3.6_Å_of_the_guest_xyz": "N 1.91 -1.18 1.06; N 0.76 1.09 2.28; N -1.39 -2.41 -0.36; N -0.61 2.77 -0.04; N -2.94 0.29 0.04; N 0.48 0.97 -2.79; N 0.90 -2.11 -1.96; N 2.60 1.54 0.20; Ta -0.98 2.35 -1.90; Ta -2.76 -1.63 1.01; N -2.10 -0.63 2.57; Ta -0.13 2.78 1.97; Ta 0.25 -0.87 -3.32; Ta 2.73 0.60 2.02; Ta 0.45 -3.40 -0.40; N -1.80 -0.89 -2.92"}, "highest_top": {"distance_from_the_lowest_site_Å": 8.9, "film's_bonds_changed_since_then": {"broken": {"Ta–N": 4}, "made": {"Ta–N": 3}}, "neighbours_Å": "N 2.20, N 2.21, N 2.65, N 2.67, Ta 2.71, Ta 2.72", "guest's_Bader_charge_e": 0.53, "cell's_moment_μB": 0, "highest_filled_level": {"over_the_film's_valence_edge_eV": 0.57, "share_on_the_guest": 0.14}, "film's_strain_energy_eV": 2.91, "atoms_within_3.6_Å_of_the_guest_xyz": "N 0.97 1.46 -1.34; N -0.84 0.25 2.03; N 0.13 -2.53 0.79; N 0.97 -0.96 -2.29; Ta -1.66 -1.67 1.34; Ta -0.15 -2.43 -1.22; Ta 0.27 2.81 -0.02; N 2.90 -0.05 0.44; Ta 2.73 -0.36 -1.44; N -3.04 -0.12 0.75; N -2.05 -2.26 -0.76; Ta -2.21 1.74 1.47; N -1.79 2.65 -0.19; N -1.86 -0.07 -2.64; Ta -0.12 0.70 -3.18; N -0.40 2.86 2.02; N 1.44 -0.42 3.26"}, "hops": [{"top_eV": 4.98, "neighbours_at_the_top_Å": "N 2.26, N 2.39, N 2.45, N 2.61, N 2.64, N 2.69, Ta 3.00", "next_site_eV": 4.46, "neighbours_there_Å": "N 2.40, N 2.48, N 2.49, N 2.56, N 2.65, Ta 2.87, Ta 2.89", "guest_moves_Å": 4.3, "film's_largest_move_Å": 1.4, "lesser_sites_passed": 3}, {"top_eV": 5.03, "neighbours_at_the_top_Å": "N 2.30, N 2.36, N 2.47, Ta 2.60, N 2.63, N 2.70, Ta 2.77, Ta 2.93", "next_site_eV": 1.52, "neighbours_there_Å": "N 2.34, N 2.41, N 2.65, Ta 3.00, Ta 3.07", "guest_moves_Å": 3.4, "film's_largest_move_Å": 1.5}, {"top_eV": 1.71, "top_is": "the highest point of a pull or a band, as no saddle converged", "neighbours_at_the_top_Å": "N 2.35, N 2.42, N 2.61, N 2.70, Ta 2.98, Ta 3.00", "next_site_eV": 1.32, "neighbours_there_Å": "N 2.34, N 2.49, N 2.50, N 2.63, Ta 2.96, Ta 2.99", "guest_moves_Å": 0.3, "film's_largest_move_Å": 0.8}, {"top_eV": 2.58, "top_is": "the highest point of a pull or a band, as no saddle converged", "neighbours_at_the_top_Å": "N 2.36, N 2.48, N 2.68, N 2.69, Ta 2.77, Ta 2.80", "next_site_eV": 1.83, "neighbours_there_Å": "N 2.25, N 2.42, N 2.54, N 2.61, Ta 2.96, Ta 3.02", "guest_moves_Å": 0.4, "film's_largest_move_Å": 0.8}, {"top_eV": 3.72, "neighbours_at_the_top_Å": "N 2.15, N 2.48, N 2.58, Ta 2.75, N 2.76, Ta 2.82", "next_site_eV": 3.45, "neighbours_there_Å": "N 2.21, N 2.61, N 2.64, N 2.75, Ta 2.76, Ta 2.77", "guest_moves_Å": 3.7, "film's_largest_move_Å": 1.0, "lesser_sites_passed": 2}, {"top_eV": 5.28, "neighbours_at_the_top_Å": "N 2.20, N 2.21, N 2.65, N 2.67, Ta 2.71, Ta 2.72", "next_site_eV": 0.05, "neighbours_there_Å": "N 2.51, N 2.58, N 2.71", "guest_moves_Å": 6.7, "film's_largest_move_Å": 0.9, "lesser_sites_passed": 2}], "film's_bonds_changed_at_the_end": {"broken": {"Ta–N": 2}, "made": {"Ta–N": 2}}, "lasting_change_in_the_film_eV": -0.18}}}, "doubts": ["Some of these results are doubtful; see the notes after them."], "notes_on_the_results": {"doubts": ["In cell 1 the guest leaves the film damaged, so a lower way probably exists, which may be a collective one."]}, "run_times": ["further relaxations at one charge, in r²SCAN at the searches' cutoff, in our DFT code, 2 runs (113 atoms): 69 to 71 s each on one H100.", "a stretch of the search for hops, in r²SCAN at the searches' cutoff, in our DFT code, 6 runs (113 atoms): 326 to 1,116 s each on one H100.", "searches for saddles and their ends with a learned potential, and not DFT, 6 runs (113 atoms): 358 to 737 s each on one shared H100.", "saddles from proposed paths, in r²SCAN at the searches' cutoff, in our DFT code, 3 runs (113 atoms): 97 to 268 s each on one H100.", "single points in r²SCAN, with the search for lower states, in our DFT code, 9 runs (112 to 113 atoms): 132 to 1,335 s each on 8 vCPUs (AMD EPYC 9755).", "single points in r²SCAN, then r²SCAN+rVV10, then PBEsol, with the search for lower states, in our DFT code, 5 runs (113 atoms): 322 to 719 s each on 8 vCPUs (AMD EPYC 9755).", "single points in HSE06, then DD-PBE0, with the search for lower states, in our DFT code, 5 runs (113 atoms): 18 to 54 s each on one H100.", "relaxations of the film with the guest taken out, in r²SCAN at the searches' cutoff, in our DFT code, 3 runs (112 atoms): 217 to 383 s each on 4 vCPUs (AMD EPYC 9755).", "bands that could complete a lower chain, in r²SCAN at the searches' cutoff, in our DFT code, 2 runs (113 atoms): 34 to 39 s each on one H100."]}